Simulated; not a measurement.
{"title": "Electromigration barriers: the Au vacancy on AuAl2(111)", "crystal": {"formula": "AuAl2", "structure": "fluorite", "space group": "Fm-3m (225)", "r²SCAN conventional cell's edges in Å, and its angles": [6.012, 6.012, 6.012, 90.0, 90.0, 90.0]}, "face": "An ideal cut, bare and relaxed, with no search for a reconstruction or segregation. It has Al outermost. Of this plane's 3 ideal cuts it's the lowest in r²SCAN, at the exact composition. Of the 5 densest lattice planes that were compared, this has the lowest r²SCAN surface energy, as the mean of a cut's two sides. Those cuts are all between whole layers. A face with only part of its top layer wasn't among them, and can be lower.", "method": "Plane-wave PAW DFT, in a periodic slab of 81 atoms, 8.5 Å thick, with its lowest layers held, about 15 Å of vacuum and a dipole correction, at the perfect crystal's lattice at 0 K, with no spin–orbit coupling or zero-point energy. The learned potential PET-MAD proposed the starting structures, and gives none of the values. Structures and vibrations are r²SCAN's, without spin, with 0.25 eV of Gaussian smearing and k-points about 0.25 Å⁻¹ apart. Energies are single points on an interpolated mesh that is twice as fine, extrapolated from 0.15 eV of smearing to none, each with a search for lower electronic and magnetic states at 0.28 Å⁻¹. PBEsol and RPBE take those structures, scaled to their own volumes of the crystal. The smooth cutoff's middle is 420 eV in r²SCAN and 360 eV in the others. The vibrations of form 2 were run separately, in 4 minutes on an H100, and aren't among its listed runs.", "lab_check": "This method missed its lab check. The main method differed from 11 measured barriers of a metal's own adatom, on faces of Al, Cu, Ir, Rh and W, by 22% on average (9 too high), and gave no value for 1 more. Our limit for passing is 20%. Vacancies, formation energies and compounds' faces are unchecked.", "our_tests": "In r²SCAN, on pure metals, larger slabs moved 47 defects' easiest barriers on average by 5% of their mean size (0.29 eV at most, and 8 by over 10%), their formation energies by 10% (0.22 eV, and 22), and 39 activation energies by 4% (0.28 eV, and 7). Denser k-points moved barriers and activation energies by under 1% on average, and δD's prefactor by up to twofold. Compounds' faces weren't tested so. A search can miss a lower form or route. ", "about": "As this defect travels it carries 1 Au atom the other way. A migration barrier is the highest saddle of the lowest route found on which the defect advances without end, over the lowest form that has the same atoms, which needn't lie on that route. How much it carries depends on its number too, so the activation energy adds its formation energy, with atoms taken from or given to the bulk. That is an effective energy at 300 °C, with the chemical potentials that the bulk's single defects set at the exact composition. δD is its number per area in equilibrium, with its vibrations' entropy, times its diffusion coefficient and an atom's volume, on a terrace with no steps or thermal expansion. Neither δD nor the activation energy is given where it forms for under 0.15 eV in this slab, since a face with so cheap a defect wouldn't stay as it was cut. Rates are from classical harmonic transition-state theory, with the forms in equilibrium with each other, and are poor for barriers under about 0.15 eV. All methods use r²SCAN's vibrations of all the free atoms, in which any mode under 0.3 THz counts as that, but for a saddle's unstable one. Diffusion is that of a walk on the listed hops. A hop with no prefactor of its own takes that of r²SCAN's limiting one, and a form with no vibrations of its own takes the entropy of r²SCAN's lowest. The walk's count of parallel paths can be threefold off. The temperatures stand for a working chip, an accelerated test and the hottest step in making its wiring, at zero pressure. The current's force isn't calculated here. Lengths are in Å, volumes in Å³, charges in e and moments in μB. Bader charges are rough, and are left out where the program found their basins unstable. In r²SCAN the Au vacancy on (111) rests at 0 K as Al vacancy and Al on Au's site, which is 0.69 eV lower, and its barrier counts from there.", "search": {"about": "The potential tried hops of near atoms of either element into an empty site, and of two in a chain where one alone fell back. The defect had to stay within about 5 Å across, with at most three further misplaced atoms or empty sites, and no deeper than 1.6 Å. That width left out its displaced neighbours. It sought no saddle over 7 eV. r²SCAN screened the likely hops by single points, and refined the lowest routes by climbing-image elastic bands.", "on the potential": {"forms": 42, "elastic bands": 156}, "in r²SCAN": {"single points": 25, "relaxations": 6, "elastic bands": 5}}, "supercell": [[6.3768, -11.0449, 0.0], [6.3768, 11.0449, 0.0], [0.0, 0.0, 24.0]], "top layers of the clean face, in r²SCAN": {"Al": {"mean Bader charge": 1.75}, "Au": {"mean Bader charge": -3.54}}, "forms, with energies over each method's lowest": [{"form": 1, "energy, eV": {"r²SCAN": 0.0, "PBEsol": 0.0, "RPBE": 0.0}, "in r²SCAN": {"parts": [{"part": "Al vacancy", "site's depth under the top": 0.0, "neighbours": {"Al": "1 at 2.36, 3 at 2.85", "Au": "2 at 2.63"}, "neighbours in the perfect cell": {"Au": "3 at 2.55", "Al": "3 at 2.88"}}, {"part": "Al on Au's site", "site's depth under the top": 0.7, "neighbours": {"Al": "2 at 2.59, 2 at 2.65, 1 at 2.73, 1 at 2.75"}}], "the parts' distances from each other, from an antisite's lattice site": [2.55], "structure": {"elements, in order": "Al18Au9Al36Au17", "positions": [[0.0, 0.0, 6.5], [2.1256, 1.2272, 8.2355], [2.1256, 3.6816, 6.5], [4.2512, 4.9089, 8.2355], [4.2512, 7.3633, 6.5], [6.3768, 8.5905, 8.2355], [2.1256, -3.6816, 6.5], [4.2512, -2.4544, 8.2355], [4.2512, 0.0, 6.5], [6.3768, 1.2272, 8.2355], [6.3768, 3.6816, 6.5], [8.5024, 4.9089, 8.2355], [4.2512, -7.3633, 6.5], [6.3768, -6.1361, 8.2355], [6.3768, -3.6816, 6.5], [8.5024, -2.4544, 8.2355], [8.5024, 0.0, 6.5], [10.628, 1.2272, 8.2355], [4.2512, 2.4544, 7.3678], [6.3768, 6.1361, 7.3678], [2.1256, -1.2272, 7.3678], [6.3768, -1.2272, 7.3678], [8.5024, 2.4544, 7.3678], [4.2512, -4.9089, 7.3678], [8.5024, -4.9089, 7.3678], [10.628, -1.2272, 7.3678], [6.3768, -8.5905, 7.3678], [4.242, 2.4449, 9.9472], [0.0047, -0.0028, 11.8498], [2.1407, 1.1979, 13.4632], [4.2582, 2.461, 14.953], [6.3805, 6.1491, 9.9472], [2.1297, 3.6594, 11.6936], [4.2791, 4.8931, 13.4693], [6.3749, 6.1272, 14.9536], [2.1158, -1.2216, 9.934], [4.2724, 7.3711, 11.6945], [6.4096, 8.5926, 13.4631], [0.1081, -0.0622, 14.5985], [6.393, -1.2317, 9.9458], [2.1309, -3.6465, 11.6469], [4.2204, -2.4362, 13.4623], [6.4095, -1.2422, 14.9111], [8.5058, 2.4523, 9.9607], [4.2236, -0.0222, 11.6473], [6.4494, 1.2429, 13.4827], [8.5455, 2.4296, 15.0081], [4.2631, -4.9205, 9.9458], [6.3779, 3.6808, 11.7045], [8.525, 4.8382, 13.4827], [4.2807, -4.9289, 14.9097], [8.5087, -4.9122, 9.9269], [4.2678, -7.3794, 11.7141], [6.3917, -6.1578, 13.4511], [8.5147, -4.9154, 14.9428], [10.6331, -1.222, 9.9447], [6.366, -3.6752, 11.6758], [8.529, -2.4562, 13.4509], [10.6174, -1.2768, 15.0489], [6.3747, -8.5976, 9.9447], [8.5245, -0.0065, 11.7145], [10.7049, 1.1828, 13.4838], [6.4143, -8.5563, 15.047], [2.1044, 1.2122, 10.8486], [4.2558, 4.9064, 10.8459], [2.1431, 3.6815, 14.2797], [6.3791, 8.6165, 10.8486], [4.2605, 7.3487, 14.2807], [4.256, -2.4571, 10.8204], [2.1366, -3.7414, 14.2057], [6.3709, 1.2128, 10.8724], [4.3088, 0.0208, 14.2065], [8.5119, 4.921, 10.8723], [6.404, 3.6661, 14.3118], [6.3866, -6.1399, 10.8421], [4.2812, -7.3992, 14.3088], [8.5108, -2.4609, 10.842], [6.3916, -3.6897, 14.2541], [10.6402, 1.2199, 10.8498], [8.5489, -0.0079, 14.3091]]}}}, {"form": 2, "energy, eV": {"r²SCAN": 0.12, "PBEsol": 0.12, "RPBE": 0.03}, "in r²SCAN": {"parts": [{"part": "Al vacancy", "site's depth under the top": 0.0}, {"part": "Al on Au's site", "site's depth under the top": 0.7}], "the parts' distances from each other, from an antisite's lattice site": [4.95], "its vibrations' entropy over form 1's, in k": 0.5, "its share of these defects at 300 °C": 0.13}}, {"form": 3, "energy, eV": {"r²SCAN": 0.64, "PBEsol": 0.69, "RPBE": 0.52}, "in r²SCAN": {"parts": [{"part": "Al vacancy", "site's depth under the top": 0.0}, {"part": "Al vacancy", "site's depth under the top": 0.0}, {"part": "Al on Au's site", "site's depth under the top": 0.7}, {"part": "Al adatom", "height over the top": 0.89, "straight beneath": "Al, 2.6 down", "neighbours": {"Al": "1 at 2.56, 1 at 2.59, 1 at 2.63", "Au": "2 at 2.82"}}], "the parts' distances from each other, from an antisite's lattice site": [4.25, 2.55, 2.63, 2.55, 2.64, 2.95]}}, {"form": 4, "energy, eV": {"r²SCAN": 0.69, "PBEsol": 0.52, "RPBE": 0.7}, "in r²SCAN": {"parts": [{"part": "Au vacancy", "site's depth under the top": 0.7}]}}, {"form": 5, "energy, eV": {"r²SCAN": 0.74, "PBEsol": 0.71, "RPBE": 0.51}, "in r²SCAN": {"parts": [{"part": "Al vacancy", "site's depth under the top": 0.0}, {"part": "Al on Au's site", "site's depth under the top": 0.7}, {"part": "Al on Au's site", "site's depth under the top": 0.7}, {"part": "Au on Al's site", "site's depth under the top": 0.0}], "the parts' distances from each other, from an antisite's lattice site": [2.55, 4.95, 4.25, 4.25, 2.55, 2.55]}}, {"form": 6, "energy, eV": {"r²SCAN": 1.28, "PBEsol": 1.2, "RPBE": 1.03}, "in r²SCAN": {"parts": [{"part": "Al vacancy", "site's depth under the top": 1.5}, {"part": "Al vacancy", "site's depth under the top": 0.0}, {"part": "Al on Au's site", "site's depth under the top": 0.7}, {"part": "Al on Au's site", "site's depth under the top": 0.7}, {"part": "Au adatom", "height over the top": -1.45, "straight beneath": "no atom", "neighbours": {"Al": "2 at 2.52, 2 at 2.75, 2 at 2.80", "Au": "1 at 3.09, 1 at 3.22"}}], "the parts' distances from each other, from an antisite's lattice site": [2.88, 2.59, 2.59, 1.91, 2.55, 2.55, 1.55, 4.25, 2.37, 2.37]}}], "hops, with energies likewise": [{"hop": 1, "from form": 1, "to form": 3, "moves": ["Al goes 2.6 Å, from Al's site to off the sites"], "saddle, eV": {"r²SCAN": 0.79, "PBEsol": 0.81, "RPBE": 0.64}}, {"hop": 2, "from form": 5, "to form": 1, "moves": ["Au goes 2.44 Å, from Al's site to Au's site", "Al goes 2.32 Å, from Au's site to Al's site"], "saddle, eV": {"r²SCAN": 1.3, "PBEsol": 1.14, "RPBE": 0.96}}, {"hop": 3, "from form": 5, "to form": 6, "moves": ["Al goes 2.93 Å, from Al's site to Al's site", "Au goes 1.07 Å, from Al's site to off the sites"], "saddle, eV": {"r²SCAN": 1.46, "PBEsol": 1.3}, "r²SCAN Vineyard prefactor from form 1, THz": 500.0}], "directions": {"in any direction": {"the hops in one period of r²SCAN's route, each in some orientation and sense": [3, 3, 2, 1, 1, 2], "limiting hop": {"r²SCAN": 3, "PBEsol": 3, "RPBE": 3}, "migration barrier, eV": {"r²SCAN": 1.46, "PBEsol": 1.3}, "each method's limiting saddle over the plain Au vacancy on (111), eV": {"r²SCAN": 0.77, "PBEsol": 0.78, "RPBE": 0.42}, "activation energy, with its formation, eV": {"r²SCAN": 2.61, "PBEsol": 2.42, "RPBE": 1.96, "spread": "0.65 eV, or 28% of their mean size"}, "rates": {"r²SCAN unstable mode, i THz": 2.1, "r²SCAN Vineyard prefactor from form 1, in the fixed cell, THz": 500.0, "log10 of the passages over one such saddle each way, per second, over the number of defects in the lowest form": {"100 °C": {"r²SCAN": -5.1, "PBEsol": -2.8, "RPBE": -0.4, "spread": 4.7}, "300 °C": {"r²SCAN": 1.8, "PBEsol": 3.3, "RPBE": 4.9, "spread": 3.1}, "400 °C": {"r²SCAN": 3.7, "PBEsol": 5.0, "RPBE": 6.3, "spread": 2.6}}}, "log10 of the defect's own diffusion coefficient at 300 °C, in cm²/s": {"r²SCAN": -13.6, "PBEsol": -12.1, "RPBE": -10.8}, "log10 of δD, in cm³/s": {"100 °C": {"r²SCAN": -41.8, "PBEsol": -39.2, "RPBE": -33.0, "spread": 8.8}, "300 °C": {"r²SCAN": -29.5, "PBEsol": -27.9, "RPBE": -23.8, "spread": 5.7}, "400 °C": {"r²SCAN": -26.1, "PBEsol": -24.7, "RPBE": -21.2, "spread": 4.9}}, "limiting saddle, in r²SCAN": {"moving atoms": [{"element": "Al", "off the straight line": 0.68, "neighbours": {"Au": "1 at 2.49, 1 at 2.90, 1 at 3.25", "Al": "1 at 2.54, 1 at 2.78, 1 at 2.88, 1 at 2.98, 1 at 3.14"}}, {"element": "Au", "off the straight line": 0.09, "neighbours": {"Al": "1 at 2.49, 1 at 2.51, 1 at 2.73, 1 at 2.76, 1 at 2.87, 1 at 2.92", "Au": "1 at 3.08"}}], "structure": {"elements, in order": "Al18Au9Al36Au17", "positions": [[0.0, 0.0, 6.5], [2.1256, 1.2272, 8.2355], [2.1256, 3.6816, 6.5], [4.2512, 4.9089, 8.2355], [4.2512, 7.3633, 6.5], [6.3768, 8.5905, 8.2355], [2.1256, -3.6816, 6.5], [4.2512, -2.4544, 8.2355], [4.2512, 0.0, 6.5], [6.3768, 1.2272, 8.2355], [6.3768, 3.6816, 6.5], [8.5024, 4.9089, 8.2355], [4.2512, -7.3633, 6.5], [6.3768, -6.1361, 8.2355], [6.3768, -3.6816, 6.5], [8.5024, -2.4544, 8.2355], [8.5024, 0.0, 6.5], [10.628, 1.2272, 8.2355], [4.2512, 2.4544, 7.3678], [6.3768, 6.1361, 7.3678], [2.1256, -1.2272, 7.3678], [6.3768, -1.2272, 7.3678], [8.5024, 2.4544, 7.3678], [4.2512, -4.9089, 7.3678], [8.5024, -4.9089, 7.3678], [10.628, -1.2272, 7.3678], [6.3768, -8.5905, 7.3678], [4.206, 2.4554, 9.9407], [-0.0047, -0.031, 11.8921], [2.0328, 1.2038, 13.4889], [4.2377, 2.5299, 14.8191], [6.3928, 6.1521, 9.9512], [2.1057, 3.6782, 11.6913], [4.1716, 4.9654, 13.4283], [8.6154, 7.4131, 14.9009], [2.0996, -1.2347, 9.9533], [4.2377, 7.3699, 11.6727], [6.4102, 6.728, 13.8495], [-0.0721, -0.0193, 14.8029], [6.3676, -1.2171, 9.9446], [2.1726, -3.6757, 11.8735], [4.2102, -2.4277, 13.4371], [6.3332, -1.1957, 14.9411], [8.5224, 2.4518, 9.9425], [4.2269, -0.0005, 11.6018], [6.3652, 1.3099, 13.4437], [8.4653, 2.5327, 14.8608], [4.2611, -4.9019, 9.937], [6.3725, 3.7265, 11.5505], [8.5836, 5.0317, 13.4683], [4.3659, -4.9846, 15.1987], [8.4712, -4.8926, 9.9264], [4.2474, -7.3797, 11.732], [6.331, -6.121, 13.45], [8.3742, -4.9065, 15.025], [10.6709, -1.2353, 9.9787], [6.3539, -3.6736, 11.7103], [8.3905, -2.3723, 13.4373], [10.4501, -1.2586, 15.0327], [6.3576, -8.591, 9.9332], [8.5069, 0.0215, 11.6836], [10.654, 1.204, 13.4721], [6.3551, -8.507, 15.1003], [2.0771, 1.2296, 10.8565], [4.2133, 4.9192, 10.8128], [2.0739, 3.7045, 14.2975], [6.4131, 8.5554, 10.9691], [4.0465, 7.3935, 14.252], [4.2486, -2.4634, 10.8254], [1.6349, -1.4888, 13.7358], [6.3604, 1.2512, 10.837], [4.2611, 0.0696, 14.1699], [8.5398, 4.9198, 10.8351], [6.3696, 3.837, 14.0972], [6.3629, -6.1335, 10.8552], [4.2483, -7.3646, 14.3287], [8.491, -2.4428, 10.8408], [6.3164, -3.6529, 14.3112], [10.647, 1.2153, 10.8538], [8.4376, 0.0752, 14.2706]]}}}}, "for reference, copper's vacancy on (111), calculated alike": {"migration barrier, eV": {"r²SCAN": 0.74, "PBEsol": 0.75, "RPBE": 0.63}, "activation energy, with its formation, eV": {"r²SCAN": 1.61, "PBEsol": 1.68, "RPBE": 1.35}}, "doubts": ["Some of these results are doubtful; see the notes after them."], "notes_on_the_results": {"doubts": ["In r²SCAN the Al adatom on (111) forms for under 0.15 eV, so in equilibrium this face wouldn't stay as it was cut."]}, "run_times": ["r²SCAN relaxation of the crystal, and its stresses in each functional, in the DFT code (3 atoms): 24 s on 16 vCPUs (AMD EPYC).", "r²SCAN relaxation of the clean face in the DFT code (9 atoms): 8 s on 16 vCPUs (AMD EPYC).", "r²SCAN relaxation, 7 runs (80 to 81 atoms): 9 to 19 s each on one H100.", "r²SCAN single point, with a search for lower electronic states, in the DFT code, 10 runs (80 to 81 atoms): 19 to 29 s each on one H100.", "PBEsol single point, with a search for lower electronic states, in the DFT code, 10 runs (80 to 81 atoms): 14 to 22 s each on one H100.", "RPBE single point, with a search for lower electronic states, in the DFT code, 9 runs (80 to 81 atoms): 14 to 22 s each on one H100.", "r²SCAN vibrations in the DFT code (81 atoms): 38 s on one H100.", "search for forms and paths on a learned potential (80 atoms): 1,163 s on 16 vCPUs (AMD EPYC).", "r²SCAN single points on proposed structures in the DFT code, 5 runs (80 atoms): 8 to 18 s each on one H100.", "r²SCAN climbing-image elastic band in the DFT code, 5 runs (80 atoms): 23 to 33 s each on one H100.", "r²SCAN vibrations, for some of the atoms, in the DFT code, 6 runs (80 atoms): 67 to 94 s each on one H100.", "RPBE single point, with a search for lower electronic states, in the DFT code (80 atoms): 78 s on 16 vCPUs (AMD EPYC).", "r²SCAN vibrations, for some of the atoms, in the DFT code (80 atoms): 2,097 s on 16 vCPUs (AMD EPYC)."]}